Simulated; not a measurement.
{"formula": "HfNiCuSi2", "space_group": "I-4m2", "property": "electric field gradients and quadrupole couplings", "method": {"name": "r²SCAN", "program": "our DFT code", "known_error": "In our tests on 74 crystals, 83 quadrupole couplings of various elements lay typically 10% from the measured ones, and within 25% four times in five, though small ones can be far off."}, "notes": ["The gradients are for atoms at rest. Vzz is the tensor's principal value of largest size. A coupling is the size of eQVzz/h, for the isotope's tabulated quadrupole moment Q (Stone, IAEA, INDC(NDS)-0833, 2021).", "Spin–orbit coupling is left out, which can move the gradients at and beside Hf. In our tests it moved some heavy elements' by next to nothing, and Bi's in Bi₂Se₃ by over half.", "The gradient at Ni is less sure than the known error says. In our repeats of gradients over 0.3 × 10²¹ V/m² that passed our other checks, our DFT code's and VASP's sizes differed by over a quarter at 17 of 48 sites of Ni and 12 of 44 of Ir, against 4% of all others."], "caution": "Some of these results are doubtful; see the notes after them.", "structure": {"cell": {"a": 3.706, "c": 9.927}, "sites": [["Hf", "2a", 0, 0, 0], ["Ni", "2c", 0, 0.5, 0.25], ["Cu", "2d", 0, 0.5, 0.75], ["Si", "4e", 0, 0, 0.3848]], "relaxed_in": "r²SCAN", "starting_structure": "a guess, made by putting other elements into another crystal's structure, and relaxing or resizing it with learned potentials"}, "values": {"sites": {"Hf": {"Vzz_1e21_V_per_m2": 4.53, "asymmetry": 0.0, "isotope": "177Hf", "quadrupole_coupling_size_MHz": 369, "highest_NQR_line_MHz": 79.1}, "Ni": {"Vzz_1e21_V_per_m2": 0.61, "asymmetry": 0.0, "isotope": "61Ni", "quadrupole_coupling_size_MHz": 2.39, "highest_NQR_line_MHz": 1.19}, "Cu": {"Vzz_1e21_V_per_m2": 1.34, "asymmetry": 0.0, "Vzz_axis": "along c", "isotope": "63Cu", "quadrupole_coupling_size_MHz": 7.14, "highest_NQR_line_MHz": 3.57}, "Si": {"Vzz_1e21_V_per_m2": 0.78, "asymmetry": 0.95}}}, "ground_state": {"method": "r²SCAN", "program": "our DFT code", "energy_above_hull_meV_per_atom": 0, "magnetic_order": "none"}, "notes_on_the_results": {"notes": ["By Löwdin's projections, Cu's d orbitals hold 9.68 electrons, and dxy + dx²−y² − (dxz + dyz)/2 − dz² is +0.01, with z along the axis of Vzz. These counts move charge from anions to cations, so they compare only between sites with like neighbours, and to about 0.03 electron. A positive imbalance makes Vzz more positive, but uneven p orbitals, which aren't counted, often outweigh it.", "At Hf, Ni and Si, a coarser mesh of k-points may change the gradient by up to a quarter, or by 0.04 × 10²¹ V/m² where it is small.", "Where the asymmetry is near 1, Vzz's sign and axis say little."]}, "run_times": {"this_property": ["Our DFT code, r²SCAN single point with electric field gradients, 2 runs (5 atoms): 32 s (3,087 k-points) and 58 s (6,561 k-points) on 4 vCPUs (AMD EPYC).", "Our DFT code, r²SCAN single point (5 atoms, 1,600 k-points): 25 s on 4 vCPUs (AMD EPYC).", "Together these used 7.7 vCPU-minutes."]}}